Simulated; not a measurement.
{"formula": "Sc3Mn2IrGe3", "space_group": "Amm2", "property": "magnetic moments under pressure", "method": {"name": "r²SCAN, from cells of slightly less and more volume with the shape and atoms relaxed, at 0 K", "program": "dft", "known_error": "In our tests of r²SCAN on three strongly magnetic metals, the net moment's fall with pressure was within 12% of the measured one in two of them, but three times too small in YFe₂, and in 29 crystals whose d ln m/d ln V was 1 or more, another meta-GGA found no magnetic order in half, and typically differed by a factor of two in the rest."}, "notes": ["The values leave out spin–orbit coupling.", "The remaining notes are on the crystal's structure and ground state.", "r²SCAN can give a metal moments that are too large, or that the real one lacks, and can choose the wrong order."], "caution": "The crystal's structure or ground state is in some doubt; see the notes after the results.", "values": {"log_moment_slope_with_log_volume": 0.75, "hydrostatic_bulk_modulus_GPa": 110}, "structure": {"cell": {"a": 4.021, "b": 11.581, "c": 6.58}, "sites": [["Sc", "2a", 0, 0, 0], ["Sc", "4d", 0, 0.2057, 0.3455], ["Mn", "4e", 0.5, 0.1188, 0.6728], ["Ir", "2b", 0.5, 0, 0.3136], ["Ge", "2a", 0, 0, 0.5594], ["Ge", "4e", 0.5, 0.167, 0.0555]], "relaxed_in": "r²SCAN", "starting_structure": "a calculated one from the Open Quantum Materials Database"}, "ground_state": {"method": "r²SCAN", "program": "dft", "energy_above_hull_meV_per_atom": 0, "magnetic_order": "antiferromagnetic"}, "notes_on_the_results": {"notes": ["With 2% less and more volume (steps of 0.02 in ln V), and the shape and atoms relaxed, in the same magnetic order, the pressure changes by +2.30 and −2.10 GPa, which is a bulk modulus of 110 GPa. Each 1% of volume changes a by 0.35%, b by 0.39% and c by 0.26%.", "The integral of the spin density's size, which is 0.97 μB per atom, changes by −1.54% when squeezed and by +1.44% when stretched, so d ln m/d ln V is 0.75.", "The remaining notes are on the crystal's structure and ground state.", "In its magnetic order, a distortion shifts atoms by up to 0.03 Å, which is averaged out in the structure that is given."]}, "run_times": {"this_property": ["r²SCAN relaxation in a fixed cell, 6 runs (36 atoms, 162 k-points, spin-polarised): from 4.0 min (3 steps) to 6.6 min (4 steps) on 16 vCPUs (AMD EPYC), summing to 31 min."]}}